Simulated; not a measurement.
{"material": "amorphous HfSiO₄", "defect": "La in place of Hf", "method": "These results are calculated by density functional theory, in the hybrid HSE06 unless a key names another functional. The film is modelled by 6 periodic cells, with no surface, which were chosen from 8 for a low energy, a wide gap and few dangling bonds. First the learned potential PET-MAD-S 1.6 quenched them from the melt at about 70 K/ps, with springs to keep hot anions from pairing. r²SCAN then aged each by keeping whichever of over 100 local disturbances lowered it, and r²SCAN+rVV10 relaxed it to zero stress. Plain r²SCAN then relaxed its atoms once more. Each site is a random Hf atom of a cell. The film only relaxes about the defect, and isn't melted or annealed with it, so an impurity that was there during growth may be bonded otherwise. Our plane-wave PAW DFT code relaxed each charge at fixed volume and spin, first in r²SCAN (500 eV) from distorted starts and from the neighbouring charges' structures, and then in HSE06 (450 eV) from the best of those, at Γ. Spin–orbit coupling and zero-point motion are left out. Charged cells have Kumagai and Oba's correction, and vertical levels that of Gake et al., both in our own code, with the film's dielectric constants from perturbation theory in r²SCAN, at Γ in one to three of its cells.", "known_error": "In our tests, mostly on vacancies, H and main-group guests in oxides and nitrides, a site's thermodynamic level in HSE06 moved by 0.05 eV in VASP at the same structures (root mean square), by 0.2 in a cell four times as large, and by 0.2 with 60% more starts, which moved a mean of six sites by 0.1. Most hardly moved, and a few by 1 eV or more. Those starts moved HSE06's vertical levels by 0.4 eV, and formation energies in both HSE06 and r²SCAN by 0.2, apart from two sites in Si₃N₄. Where we compared them, HSE06's gaps of such cells lay from about 1.5 eV under measured ones (SiO₂ and AlN) to about 1 over (Nb₂O₅), so whether a level near an edge is in a real film's gap isn't settled.", "check_against_measurements": "In HSE06, eleven vertical levels in amorphous oxides were 0.9 eV from measured absorption, photoemission and detrapping energies (root mean square), which misses our bar of 0.6, though an absorption also has the attraction that these leave out. The error in a change was 1.2 eV, against 2.1 for predicting none. HSE06's thermodynamic levels in two silicate glasses failed against redox potentials in melts: under 80% of pairs were in order, and changes were worse than predicting none. A melt compensates each charge and these cells don't, and the errors follow the defect's charge, by about 1 eV for each unit.", "definitions": "A level is the Fermi level at which two relaxed charges are equal in energy, whatever barrier lies between them. A vertical level keeps the atoms of its first charge, and has no attraction between electron and hole. Each method's edges are its own highest filled and lowest empty levels of the same cell with nothing added. They can be tail states, and they and the film's own traps can lie on the miscoordinated atoms that a fast quench leaves. U is the level at which a charge gains an electron less that at which it loses one. It is given only at sites where every carrier is on or beside the defect, and the spin on the La changes in both steps with no bond between anions made or broken, so its mean needn't be the difference of the mean levels. A carrier counts as spread if under about half of it lies in a sphere of 15 atoms' volume. So small a cell can't hold a shallow, hydrogen-like state. A state with no unpaired electron is spin-restricted. Each method has its own state of each charge, which is the lowest that it found, except that one with a spread carrier has to be 0.7 eV lower to count, and one with a carrier trapped elsewhere 0.5 eV. Charges that weren't tried can be lower, as the film itself can trap further carriers. A bond is any contact within 0.45 Å of the covalent radii's sum that no third atom bridges at over 80°. Formation energies have the Fermi level at the method's own valence edge, and exchange atoms with double hcp La and hcp Hf. They leave out what the glass itself gained, where undoing the defect shows a gain. If the La held all the change, its formal valence would be the charge plus 4. An atom's spin or share is that in its Voronoi cell.", "charges_tried": ["0", "−1"], "site": "3 of 6", "place_angstrom": [7.88, 3.55, 4.8], "bonds_of_the_Hf_that_was_there_in_r2scan": "O at 1.98, O at 2.06, O at 2.13, O at 2.15, O at 2.16, O at 2.23, O at 2.27 Å", "the_host_cells_atoms_by_number_of_bonds_in_r2scan": {"Hf": {"5": 3, "6": 9, "7": 6}, "O": {"2": 35, "3": 35, "4": 2}, "Si": {"4": 18}}, "structure_before_relaxing_made_from_the_r2scan_host": {"lattice_angstrom": [[11.518, -0.113, 0.34], [-0.113, 11.461, 0.199], [0.34, 0.199, 11.289]], "positions_angstrom": {"Hf1": [7.66, 9.2, 2.18], "Hf2": [6.88, 6.23, 3.73], "Hf3": [9.66, 10.24, 7.6], "Hf4": [10.28, 5.76, 9.98], "Hf5": [1.87, 8.16, 2.47], "Hf6": [10.61, 1.58, 5.61], "Hf7": [9.3, 8.92, 10.45], "Hf8": [7.27, 6.75, 11.38], "Hf9": [7.3, 0.22, 5.04], "Hf10": [2.53, 3.62, 5.85], "Hf11": [1.2, 1.51, 1.29], "Hf12": [2.42, 6.29, 8.42], "Hf13": [11.29, 7.45, 7.28], "Hf14": [5.84, 5.38, 6.86], "Hf15": [1.48, 0.86, 7.5], "Hf16": [9.59, 0.59, 2.69], "Hf17": [4.98, 1.98, 6.75], "O18": [6.54, 9.59, 6.0], "O19": [5.34, 0.03, 6.17], "O20": [5.98, 5.49, 8.83], "O21": [7.21, 1.67, 10.68], "O22": [5.86, 9.75, 2.57], "O23": [10.62, 7.07, 11.47], "O24": [10.53, 7.1, 2.91], "O25": [0.44, 6.56, 8.76], "O26": [6.72, 6.99, 5.91], "O27": [11.37, 9.42, 6.47], "O28": [9.76, 3.47, 5.84], "O29": [6.53, 2.09, 5.36], "O30": [7.47, 4.14, 2.76], "O31": [2.27, 10.68, 8.38], "O32": [4.5, 3.94, 6.6], "O33": [4.78, 9.69, 8.24], "O34": [9.92, 5.5, 7.9], "O35": [4.1, 11.14, 3.84], "O36": [10.92, 6.75, 5.5], "O37": [9.6, 9.0, 1.24], "O38": [0.94, 3.48, 1.36], "O39": [8.79, 10.44, 9.35], "O40": [4.07, 6.64, 6.83], "O41": [8.59, 7.06, 9.86], "O42": [3.47, 5.2, 9.66], "O43": [3.64, 10.18, 10.57], "O44": [4.86, 0.98, 9.79], "O45": [3.94, 9.11, 5.83], "O46": [4.98, 6.28, 3.23], "O47": [0.95, 9.36, 3.75], "O48": [2.9, 8.11, 9.14], "O49": [2.88, 7.24, 4.4], "O50": [5.47, 6.03, 11.29], "O51": [6.28, 4.71, 4.91], "O52": [9.72, 2.86, 8.24], "O53": [4.51, 0.02, 1.01], "O54": [0.67, 8.42, 0.95], "O55": [7.76, 8.18, 4.07], "O56": [0.88, 2.35, 5.79], "O57": [3.36, 9.27, 2.07], "O58": [7.47, 6.99, 1.95], "O59": [11.11, 0.34, 1.5], "O60": [1.78, 7.71, 6.72], "O61": [3.01, 4.6, 4.2], "O62": [3.63, 1.87, 4.95], "O63": [3.06, 2.02, 7.4], "O64": [8.87, 5.54, 4.36], "O65": [5.37, 3.51, 10.48], "O66": [1.83, 4.95, 7.04], "O67": [8.08, 4.77, 0.2], "O68": [8.18, 10.69, 3.71], "O69": [2.5, 6.3, 2.16], "O70": [0.56, 1.94, 8.87], "O71": [9.82, 1.42, 10.4], "O72": [8.67, 0.18, 6.36], "O73": [10.49, 8.63, 8.75], "O74": [10.81, 3.91, 10.33], "O75": [2.63, 1.03, 11.13], "O76": [8.84, 8.62, 6.59], "O77": [10.95, 2.26, 3.45], "O78": [10.83, 11.32, 4.65], "O79": [7.52, 8.84, 11.43], "O80": [8.19, 11.25, 1.25], "O81": [11.07, 0.33, 7.19], "O82": [8.67, 1.66, 4.22], "O83": [1.79, 11.28, 5.4], "O84": [9.98, 4.26, 1.9], "O85": [8.54, 2.22, 1.32], "O86": [6.26, 2.34, 8.23], "O87": [11.47, 4.84, 3.86], "O88": [7.74, 4.32, 6.9], "O89": [2.12, 1.01, 2.9], "Si90": [3.19, 7.68, 5.93], "Si91": [7.57, 8.34, 5.68], "Si92": [10.4, 6.05, 4.17], "Si93": [11.27, 3.71, 2.73], "Si94": [9.3, 4.13, 7.3], "Si95": [10.69, 7.78, 1.45], "Si96": [8.47, 3.89, 1.51], "Si97": [5.95, 2.17, 9.79], "Si98": [3.33, 9.64, 9.08], "Si99": [4.42, 10.41, 2.42], "Si100": [5.05, 9.92, 6.68], "Si101": [5.02, 5.05, 10.07], "Si102": [3.41, 5.94, 3.43], "Si103": [0.46, 10.37, 4.87], "Si104": [4.0, 0.22, 10.91], "Si105": [8.57, 1.3, 11.39], "Si106": [2.99, 0.63, 4.18], "Si107": [10.66, 2.5, 9.55], "La108": [7.88, 3.55, 4.8]}}, "gap_in_hse06_ev": 6.04, "gap_in_r2scan_ev": 4.88, "levels": [{"charges": "0/−1", "above_valence_edge_in_hse06_ev": 1.16, "below_conduction_edge_in_hse06_ev": 4.88, "above_valence_edge_in_r2scan_ev": 0.47, "notes_on_hse06": ["Here the spin changes on the atoms beside the La, and hardly on the La itself."]}], "vertical_levels": [{"from_charge": "0", "to_charge": "−1", "above_valence_edge_in_hse06_ev": 3.08, "below_conduction_edge_in_hse06_ev": 2.96}], "states_in_hse06": [{"charge": "0", "unpaired_electrons": 1, "carriers": "on or beside the defect", "lowest_of_the_charges_tried_at_fermi_levels": "below 1.16 eV", "formation_energy_in_r2scan_ev": 3.19, "bonds_of_the_added_La": "O at 2.27, O at 2.29, O at 2.34, O at 2.45, O at 2.48, O at 2.50, O at 2.56 Å", "atoms_with_most_spin": [{"atom": "O51", "spin": 0.59, "from_the_added_atom_angstrom": 2.3, "bonds": "Hf at 2.08, Hf at 2.21, La at 2.34 Å"}, {"atom": "O46", "spin": 0.36, "from_the_added_atom_angstrom": 4.1, "bonds": "Si at 1.63, Hf at 2.04 Å"}], "other_minima": [{"uncorrected_energy_over_this_in_hse06_ev": 0.77, "unpaired_electrons": 1}], "unpaired_electrons_tried_in_either_method": [1], "starts": {"HSE06": 3, "r²SCAN": 9}, "largest_force_ev_per_angstrom": 0.043, "relaxed_positions_of_atoms_that_moved_over_0.15_angstrom": {"Hf4": [10.18, 5.92, 9.92], "Hf5": [2.11, 8.2, 2.47], "Hf6": [10.77, 1.66, 5.5], "Hf7": [9.36, 9.07, 10.47], "Hf8": [7.17, 6.98, 11.31], "Hf9": [7.26, -0.07, 4.9], "Hf16": [9.83, 0.33, 2.76], "Hf17": [5.04, 1.81, 6.64], "O18": [6.47, 9.36, 6.14], "O19": [5.26, -0.15, 6.1], "O21": [7.27, 1.5, 10.53], "O22": [6.07, 10.26, 2.97], "O23": [10.66, 7.31, 11.38], "O26": [6.8, 6.83, 5.93], "O28": [9.86, 3.41, 5.98], "O29": [6.45, 1.75, 5.14], "O30": [7.28, 4.61, 2.46], "O31": [2.1, 10.67, 8.46], "O33": [4.62, 9.65, 8.27], "O35": [3.86, 11.11, 3.8], "O37": [9.65, 9.14, 1.29], "O38": [0.8, 3.55, 1.22], "O39": [9.03, 10.63, 9.39], "O41": [8.5, 7.3, 9.84], "O46": [4.93, 6.04, 3.41], "O47": [1.19, 9.36, 3.79], "O48": [2.76, 8.11, 9.21], "O51": [6.04, 4.74, 4.76], "O52": [9.48, 3.0, 8.45], "O54": [0.75, 8.47, 1.07], "O57": [3.8, 9.07, 2.15], "O58": [7.2, 7.24, 1.93], "O59": [11.3, 0.3, 1.48], "O61": [2.85, 4.5, 4.22], "O67": [8.11, 5.08, 0.02], "O68": [8.53, 10.39, 3.74], "O70": [0.43, 2.05, 8.79], "O71": [9.89, 1.69, 10.68], "O72": [8.34, -0.2, 6.45], "O74": [10.84, 4.12, 10.3], "O75": [2.76, 1.13, 11.17], "O78": [11.02, 11.29, 4.59], "O79": [7.56, 9.08, 11.45], "O80": [8.26, 11.48, 1.42], "O81": [10.98, 0.41, 7.07], "O82": [8.84, 1.26, 4.32], "O84": [9.81, 4.27, 1.84], "O85": [8.04, 2.54, 1.23], "O86": [6.28, 2.21, 8.13], "O87": [11.38, 4.88, 3.72], "O89": [2.04, 1.23, 2.98], "Si93": [11.14, 3.75, 2.59], "Si96": [8.29, 4.13, 1.32], "Si98": [3.18, 9.64, 9.13], "Si99": [4.53, 10.46, 2.51], "Si100": [4.97, 9.78, 6.72], "Si102": [3.32, 5.81, 3.49], "Si105": [8.53, 1.47, 11.49], "Si107": [10.6, 2.68, 9.61], "La108": [7.9, 3.35, 4.47]}}, {"charge": "−1", "unpaired_electrons": 0, "lowest_of_the_charges_tried_at_fermi_levels": "above 1.16 eV", "formation_energy_in_r2scan_ev": 3.66, "correction_included_in_hse06_ev": 0.16, "bonds_of_the_added_La": "O at 2.22, O at 2.31, O at 2.35, O at 2.46, O at 2.48, O at 2.49, O at 2.54 Å", "unpaired_electrons_tried_in_either_method": [0], "starts": {"HSE06": 1, "r²SCAN": 7}, "largest_force_ev_per_angstrom": 0.014, "relaxed_positions_of_atoms_that_moved_over_0.15_angstrom": {"Hf6": [10.79, 1.68, 5.54], "Hf8": [7.22, 6.89, 11.33], "Hf9": [7.28, 0.01, 5.13], "Hf16": [9.72, 0.36, 2.85], "O18": [6.45, 9.45, 6.05], "O19": [5.24, -0.11, 6.2], "O21": [7.25, 1.53, 10.61], "O22": [5.88, 9.94, 2.6], "O23": [10.65, 7.25, 11.42], "O24": [10.69, 7.16, 2.87], "O28": [9.95, 3.44, 6.06], "O29": [6.46, 1.82, 5.26], "O30": [7.25, 4.54, 2.48], "O33": [4.66, 9.6, 8.26], "O38": [0.8, 3.48, 1.29], "O39": [9.1, 10.59, 9.47], "O52": [9.54, 3.01, 8.52], "O56": [1.05, 2.34, 5.78], "O58": [7.38, 7.13, 1.9], "O64": [8.87, 5.72, 4.25], "O67": [8.13, 4.95, 0.02], "O68": [8.28, 10.49, 3.78], "O71": [9.9, 1.64, 10.69], "O72": [8.32, -0.13, 6.68], "O74": [10.93, 4.06, 10.37], "O79": [7.54, 8.98, 11.4], "O80": [8.24, 11.41, 1.42], "O82": [8.87, 1.28, 4.5], "O84": [9.83, 4.29, 1.89], "O85": [8.17, 2.45, 1.34], "Si96": [8.31, 4.08, 1.38], "Si105": [8.55, 1.42, 11.52], "Si107": [10.65, 2.64, 9.66], "La108": [7.95, 3.44, 4.57]}}]}